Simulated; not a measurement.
{"series": "Loss of an alkene from NEtMe in MH3(NEtMe), in the gas", "what_changes": "the central atom, M", "about": "These values are gathered from the members' own records, and the series may have further members that aren't given here. A pair of members is compared in the methods that have both. The methods disagree on it if two put it in opposite orders, each by more than any stated margin, and it's otherwise too close to tell if one is within that margin. Signs are counted likewise. A percentage is null where the mean size is within the margin. Agreement between methods doesn't show that they're right.", "quantities": [{"quantity": "the reaction's enthalpy at 298 K, in kJ/mol", "methods_and_checks": ["Single points, in Gaussian bases, on PBE0-D3(BJ) structures, with shared vibrational and spin–orbit terms. CCSD(T) is in a triple-zeta basis, with MP2's correction to quadruple zeta. A member may never have been made. The check that follows covers only the members that are marked as within it. On 16 measured enthalpies of reductive elimination (of H2, CH4, SiH4 or a halogen, mostly from groups 13 and 14), ωB97M-V is off by a mean of 11 kJ/mol (3.7%), and passes the marks that were set beforehand."], "members": [{"member": "SiH3(NEtMe)", "ωB97M-V": 76.8, "PBE0-D3(BJ)": 90.7, "r²SCAN-D4": 81.5, "ωB97M(2)": 79.0, "CCSD(T)": 73.7}, {"member": "GeH3(NEtMe)", "ωB97M-V": 77.3, "PBE0-D3(BJ)": 90.4, "r²SCAN-D4": 82.1, "ωB97M(2)": 80.2, "CCSD(T)": 75.1}, {"member": "SnH3(NEtMe)", "ωB97M-V": 78.3, "PBE0-D3(BJ)": 91.4, "r²SCAN-D4": 83.1, "ωB97M(2)": 80.6, "CCSD(T)": 75.6}], "agreement": {"margin": 4.0, "all methods": {"on_each_member's_sign": {"agree": 3, "disagree": 0}, "on_each_pair's_order": {"agree": 0, "disagree": 0, "too_close_to_tell": 3}}, "PBE0-D3(BJ) against ωB97M-V": {"on_each_member's_sign": {"agree": 3, "disagree": 0}, "on_each_pair's_order": {"agree": 0, "disagree": 0, "too_close_to_tell": 3}, "mean_difference": 13.4, "mean_absolute_difference_as_percent_of_the_mean_size": 17.3, "mean_absolute_difference_in_changes_between_members_as_percent_of_their_mean_size": null}, "r²SCAN-D4 against ωB97M-V": {"on_each_member's_sign": {"agree": 3, "disagree": 0}, "on_each_pair's_order": {"agree": 0, "disagree": 0, "too_close_to_tell": 3}, "mean_difference": 4.77, "mean_absolute_difference_as_percent_of_the_mean_size": 6.2, "mean_absolute_difference_in_changes_between_members_as_percent_of_their_mean_size": null}, "ωB97M(2) against ωB97M-V": {"on_each_member's_sign": {"agree": 3, "disagree": 0}, "on_each_pair's_order": {"agree": 0, "disagree": 0, "too_close_to_tell": 3}, "mean_difference": 2.47, "mean_absolute_difference_as_percent_of_the_mean_size": 3.2, "mean_absolute_difference_in_changes_between_members_as_percent_of_their_mean_size": null}, "CCSD(T) against ωB97M-V": {"on_each_member's_sign": {"agree": 3, "disagree": 0}, "on_each_pair's_order": {"agree": 0, "disagree": 0, "too_close_to_tell": 3}, "mean_difference": -2.67, "mean_absolute_difference_as_percent_of_the_mean_size": 3.4, "mean_absolute_difference_in_changes_between_members_as_percent_of_their_mean_size": null}}}, {"quantity": "the saddle point's enthalpy over the separate reactants at 298 K, in kJ/mol", "methods_and_checks": ["Single points, in Gaussian bases, on PBE0-D3(BJ) structures, with shared vibrational and spin–orbit terms. CCSD(T) is in a triple-zeta basis, with MP2's correction to quadruple zeta. A member may never have been made. The check that follows covers only the members that are marked as within it. A check on 9 measured activation energies (of β-hydride elimination from alkyls of B, Al and Ga, and of the decay of SiH4, Si2H6 and GeH4) missed its marks, as only 5 gave a saddle in PBE0. With ωB97M-V added for such saddles, 9 of the same cases give one, and ωB97M-V is off by a mean of 10 kJ/mol (6.3%), and most on Si2H6, whose saddle lies under its products. Its changes between like molecules are 83% off, and too few are clear for a verdict."], "members": [{"member": "SiH3(NEtMe)", "ωB97M-V": 286.8, "PBE0-D3(BJ)": 281.5, "r²SCAN-D4": 274.4, "ωB97M(2)": 287.6, "CCSD(T)": 286.5}, {"member": "GeH3(NEtMe)", "ωB97M-V": 268.2, "PBE0-D3(BJ)": 261.1, "r²SCAN-D4": 254.6, "ωB97M(2)": 269.5, "CCSD(T)": 267.9}, {"member": "SnH3(NEtMe)", "ωB97M-V": 260.9, "PBE0-D3(BJ)": 250.0, "r²SCAN-D4": 242.6, "ωB97M(2)": 260.7, "CCSD(T)": 257.9}], "agreement": {"margin": 4.0, "all methods": {"on_each_member's_sign": {"agree": 3, "disagree": 0}, "on_each_pair's_order": {"agree": 3, "disagree": 0}}, "PBE0-D3(BJ) against ωB97M-V": {"on_each_member's_sign": {"agree": 3, "disagree": 0}, "on_each_pair's_order": {"agree": 3, "disagree": 0}, "mean_difference": -7.77, "mean_absolute_difference_as_percent_of_the_mean_size": 2.9, "mean_absolute_difference_in_changes_between_members_as_percent_of_their_mean_size": 21.6}, "r²SCAN-D4 against ωB97M-V": {"on_each_member's_sign": {"agree": 3, "disagree": 0}, "on_each_pair's_order": {"agree": 3, "disagree": 0}, "mean_difference": -14.8, "mean_absolute_difference_as_percent_of_the_mean_size": 5.4, "mean_absolute_difference_in_changes_between_members_as_percent_of_their_mean_size": 22.8}, "ωB97M(2) against ωB97M-V": {"on_each_member's_sign": {"agree": 3, "disagree": 0}, "on_each_pair's_order": {"agree": 3, "disagree": 0}, "mean_difference": 0.633, "mean_absolute_difference_as_percent_of_the_mean_size": 0.3, "mean_absolute_difference_in_changes_between_members_as_percent_of_their_mean_size": 5.8}, "CCSD(T) against ωB97M-V": {"on_each_member's_sign": {"agree": 3, "disagree": 0}, "on_each_pair's_order": {"agree": 3, "disagree": 0}, "mean_difference": -1.2, "mean_absolute_difference_as_percent_of_the_mean_size": 0.4, "mean_absolute_difference_in_changes_between_members_as_percent_of_their_mean_size": 10.4}}}]}